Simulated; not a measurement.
{"formula": "CeCuH4", "space_group": "Ama2", "property": "a calculation that gave no result", "of": {"calculation": "harmonic phonons", "settings": {"functional": "r2SCAN", "listed": true}}, "method": {"name": "harmonic phonons, for the crystal as relaxed in r²SCAN", "program": "dft"}, "notes": ["The remaining notes are on the crystal's structure and ground state.", "r²SCAN leaves the 4f electron of trivalent Ce at the Fermi level, which can make an insulator a metal. A partly filled 4f shell has several states in r²SCAN, and a calculation can end in one that is up to 0.1 eV per atom above the lowest.", "r²SCAN can give a metal moments that are too large, or that the real one lacks, and can choose the wrong order."], "caution": "The crystal's structure or ground state is in some doubt; see the notes after the results.", "structure": {"cell": {"a": 4.725, "b": 11.832, "c": 4.188}, "sites": [["Ce", "4b", 0.25, 0.1358, 0], ["Cu", "4b", 0.25, 0.4151, 0.0138], ["H", "4a", 0, 0, 0.3358], ["H", "4b", 0.25, 0.4298, 0.3981], ["H", "8c", 0.0026, 0.1888, 0.4805]], "relaxed_in": "r²SCAN", "starting_structure": "a calculated one from the Alexandria database"}, "ground_state": {"method": "r²SCAN", "program": "dft", "energy_above_hull_meV_per_atom": 0, "magnetic_order": "antiferromagnetic", "kind_of_order_is_decided_in_this_method": false}, "notes_on_the_results": {"notes": ["It was stopped before it finished.", "The remaining notes are on the crystal's structure and ground state.", "The magnetic order is undecided, since the lowest states are too close to rank with confidence.", "The ground state's bands, in r²SCAN, touch or overlap only slightly, and that functional can close a real gap."]}, "run_times": {"this_calculation": ["r²SCAN single point, 64 runs (spin-polarised): from 5.7 min to 41 min (both of those: 24 atoms, 360 k-points) on 16 vCPUs, summing to 23 h.", "r²SCAN single point, with its SCF unconverged, 150 runs (spin-polarised): from 8.7 min (24 atoms, 360 k-points) to 85 min (48 atoms, 180 k-points) on 16 vCPUs, summing to 83 h.", "Together these used 1694 vCPU-hours."]}}